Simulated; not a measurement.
{"material": "amorphous SiO₂/largely crystalline HfO₂ with an oxide layer of 50% Ta and 50% Zr, at 10.9×10¹⁴ cations/cm²", "family": "thinner and thicker dipole layers between amorphous silica and largely crystalline hafnia", "design": {"dopant": "Ta", "codopant": "Zr", "share": 50, "cations": 12}, "added_cations_1e14_per_cm2": {"Ta": 5.44, "Zr": 5.44}, "method": "Learned potentials made this structure. NEP89 quenched the two films, and PET-MAD relaxed them, and then, with every mass set to 25 u, melted the middle of the stack at 5000 K, held it at 3200 K for 4.5 ps, cooled it to 1400 K in 9 ps and then to 100 K, and relaxed it. r²SCAN at 500 eV (PAW, Γ point, dipole correction) then relaxed it for up to 12 steps, towards 0.12 eV/Å. Atoms tagged 0 stayed where the potentials put them, and those tagged 2 moved as one body. The undoped stacks' and crystalline oxides' values were calculated beforehand in the DFT code, with the same PAW files. A threshold shift is the vacuum step of a blank, which is the same stack with a layer of HfO₂, less this stack's. The blank's layer has as many cations as this one. What HSE06 adds to the blank is taken from a blank with eight. No cell was tested for whether bonds still join the silica to the hafnia.", "check_against_measurements": "At this dose the method failed its check. With La, Al and Y, mean shifts from the blank were 0.37 V off, where predicting no shift gives 0.29, though the three came out in the measured order. From the stack with no layer, which wasn't the check's zero, they were 0.20 V off. The measured values were interpolated or scaled from other doses, and the other elements and quantities are unchecked at this one. Measured with Ta alone, in other stacks: about +0.1 V from a cap of unknown dose (Sato et al., VLSI Symposium 2008). No measured shift was compared for Zr.", "limits": "There is no silicon channel, gate metal or fixed charge, and the layer was put at the interface by hand. The potentials have no explicit long-range electrostatics. PET-MAD's energies favour large dipoles more than r²SCAN's do, so it probably exaggerates differences between layers. The slab's free faces can set its gap. The melt's height is fixed by an assumed volume for each oxide, which the added thickness mostly repeats.", "note": "This is one small glass. Its step scatters from glass to glass by 0.6 to 1.2 V, depending on the layer, so only the mean of many is a prediction. A state's shares are as the DFT code divides it among the atoms, and another division would give other shares.", "zero_of_the_shifts": "The blank only adds HfO₂ to HfO₂, which should shift nothing, yet its vacuum step lies 0.41 ± 0.05 V from that of the stack with no layer, for an unknown cause. So the zero of these shifts is unsure by about that much, and those from the blank were mostly more negative than the measured ones. This layer's mean shift is negative from the blank and positive from the stack with no layer, so the calculation doesn't show which way it moves a threshold.", "threshold_shift_of_all_cells_V": {"mean": -0.177, "standard_error": 0.065, "cells": 128, "mean_from_the_stack_with_no_layer": 0.232}, "r2SCAN": {"vacuum_step_hafnia_less_silica_eV": -0.831, "slab_gap_eV": 3.613, "highest_filled_state_shares": {"O": 0.95, "Si": 0.0, "Hf": 0.05, "Ta": 0.0, "Zr": 0.0}, "lowest_empty_state_shares": {"O": 0.37, "Si": 0.02, "Hf": 0.01, "Ta": 0.53, "Zr": 0.07}, "threshold_shift_V": -1.107, "largest_force_left_eV_per_angstrom": 0.64, "dopants": {"Ta": {"effective_coordination_number": 4.32, "oxygen_bond_angstrom": 1.892, "share_of_its_oxygens_on_Si": 0.29, "share_of_its_oxygens_on_Hf": 0.21}, "Zr": {"effective_coordination_number": 5.16, "oxygen_bond_angstrom": 2.069, "share_of_its_oxygens_on_Si": 0.21, "share_of_its_oxygens_on_Hf": 0.36}}, "Si_O_Si_bridges": 42, "oxygens_on_one_Si": 12, "O_O_bonds": 0}, "structure_from_the_learned_potentials": {"cell_angstrom": [10.5, 10.5, 31.0], "elements": "O O Si O O O O Si O O O Si O O O Si O Si Si O O O O O O O Si O Si Si O O O Si O O Si O Si O Si O O O O Si O O Si O Si O O O O Si O O Si O O Si Si O O Si Si O Si Si O O O Hf O Hf O Hf Hf Hf Hf Hf O O O O O Hf O O O O O O O Hf O Hf O Hf O Hf O O Hf O Hf O Hf O O O Hf O O O O Hf O O O O O Hf O Hf Hf O O O Hf O Hf O O O O Hf O Hf O O O O O O O O Ta Ta O O O O O O O O O O O Zr O O Ta O O O O O Zr Zr Ta O Zr Ta Zr O O O Ta O Zr", "tags": "011101100111100111110100110110010101000001100110000011000111101100001101111222121222221211121211222122211122121111222122121211211211111122222121111111111111111111111111111111111111111", "positions_angstrom": [[8.967, 6.445, 8.286], [3.503, 6.992, 21.363], [0.709, 2.962, 11.322], [4.754, 6.916, 9.734], [9.405, 0.626, 8.172], [5.648, 3.016, 13.154], [9.061, 4.902, 10.362], [9.169, 3.607, 6.417], [5.308, 5.463, 5.458], [9.272, 1.633, 16.975], [8.637, 6.191, 17.354], [6.728, 7.975, 11.514], [1.162, 7.706, 10.769], [7.286, 8.563, 8.049], [1.901, 3.538, 7.699], [0.293, 9.067, 10.624], [8.86, 0.504, 10.788], [2.087, 4.367, 9.082], [9.959, 0.915, 9.66], [3.158, 9.231, 9.786], [4.008, 9.13, 7.538], [3.679, 4.679, 9.185], [6.119, 5.39, 7.891], [0.86, 5.498, 8.959], [4.2, 4.98, 12.437], [7.617, 8.966, 12.417], [3.455, 10.267, 8.534], [8.303, 2.834, 11.828], [3.897, 0.064, 13.21], [6.698, 5.622, 6.339], [3.082, 10.198, 5.376], [0.759, 10.468, 9.916], [2.336, 0.606, 7.71], [7.007, 9.837, 13.632], [7.866, 4.524, 5.992], [0.891, 1.743, 12.316], [9.377, 0.523, 6.545], [7.292, 7.122, 5.983], [1.704, 3.716, 6.096], [3.676, 7.601, 5.243], [1.979, 0.696, 6.115], [0.254, 9.442, 12.237], [5.569, 8.932, 10.877], [3.804, 6.419, 7.423], [4.608, 0.813, 9.057], [5.142, 3.841, 11.816], [6.436, 1.166, 10.952], [8.884, 2.026, 6.092], [8.414, 7.812, 8.96], [9.402, 3.874, 8.002], [4.685, 5.792, 8.614], [0.396, 0.261, 5.967], [10.328, 2.447, 10.035], [2.586, 6.61, 13.979], [2.661, 4.949, 5.533], [9.754, 5.168, 8.907], [0.123, 4.007, 5.734], [8.194, 5.164, 12.863], [7.828, 1.294, 11.737], [6.426, 4.487, 11.03], [7.595, 7.319, 10.328], [7.172, 8.71, 6.416], [7.983, 4.368, 11.43], [4.458, 2.794, 10.825], [8.358, 9.813, 6.046], [4.127, 9.036, 5.922], [3.829, 6.07, 5.84], [2.122, 2.226, 5.539], [4.168, 8.197, 10.526], [4.881, 1.255, 10.598], [5.762, 9.239, 5.75], [9.6, 8.686, 9.568], [5.554, 4.516, 20.12], [6.207, 1.05, 18.568], [8.549, 6.638, 20.226], [3.862, 9.451, 24.222], [0.36, 5.569, 25.702], [2.109, 1.614, 25.326], [4.219, 8.438, 20.07], [7.358, 4.207, 24.232], [5.419, 5.812, 21.596], [2.11, 6.866, 25.33], [9.1, 5.617, 23.751], [7.362, 8.014, 25.757], [9.098, 0.366, 23.739], [0.36, 8.012, 25.753], [3.955, 9.97, 22.011], [0.36, 4.203, 24.228], [0.196, 7.305, 18.665], [2.16, 4.604, 19.91], [7.336, 9.664, 22.124], [5.613, 8.336, 23.942], [2.63, 2.14, 20.841], [2.109, 5.616, 23.747], [7.139, 2.981, 18.452], [0.421, 8.38, 20.346], [7.357, 2.762, 25.755], [7.359, 9.452, 24.223], [9.106, 3.09, 23.939], [9.248, 5.439, 21.564], [9.109, 8.336, 23.938], [0.359, 9.452, 24.224], [7.354, 0.32, 25.697], [0.486, 4.274, 22.058], [8.306, 7.776, 18.56], [7.447, 1.84, 22.154], [9.106, 1.616, 25.325], [5.608, 3.09, 23.941], [2.041, 0.395, 21.573], [5.611, 5.618, 23.749], [0.459, 6.794, 21.543], [7.3, 4.734, 22.057], [7.19, 3.152, 20.607], [0.177, 1.349, 20.848], [3.861, 0.317, 25.696], [2.111, 3.087, 23.936], [0.36, 2.76, 25.748], [8.938, 0.319, 21.475], [5.607, 0.367, 23.737], [3.86, 8.011, 25.753], [3.844, 4.495, 22.142], [2.11, 8.337, 23.938], [4.318, 2.376, 15.898], [5.611, 6.866, 25.335], [7.726, 1.003, 19.937], [3.865, 3.296, 19.523], [5.608, 1.612, 25.326], [9.872, 4.638, 15.5], [2.193, 9.371, 20.201], [0.352, 0.319, 25.695], [5.845, 0.448, 21.656], [9.192, 9.265, 20.063], [2.137, 5.556, 21.675], [0.277, 4.151, 12.413], [2.652, 9.481, 13.465], [4.056, 9.996, 16.651], [7.357, 5.57, 25.713], [9.109, 6.867, 25.334], [3.857, 2.759, 25.755], [3.86, 4.203, 24.229], [2.107, 0.364, 23.743], [3.812, 7.466, 18.326], [3.86, 5.569, 25.704], [5.844, 7.459, 20.629], [9.159, 9.185, 17.372], [5.343, 10.036, 13.738], [5.417, 10.062, 19.776], [4.75, 7.496, 15.452], [3.797, 6.242, 16.922], [5.726, 9.149, 16.32], [1.322, 10.319, 17.637], [10.447, 6.838, 13.614], [9.144, 3.76, 20.398], [3.562, 7.633, 11.94], [6.447, 8.208, 17.754], [7.688, 0.783, 13.288], [3.177, 1.254, 13.97], [4.367, 1.786, 18.3], [1.922, 3.632, 10.51], [1.986, 2.484, 18.368], [5.359, 2.102, 20.564], [1.558, 7.869, 12.724], [10.474, 9.809, 14.93], [7.168, 3.497, 15.666], [9.869, 5.144, 13.704], [10.319, 4.084, 18.159], [6.008, 7.015, 12.63], [0.335, 9.671, 22.105], [3.997, 0.396, 11.637], [2.005, 6.108, 16.582], [0.734, 3.061, 19.885], [2.798, 1.187, 16.966], [5.448, 3.409, 15.0], [6.557, 0.308, 16.821], [8.577, 3.42, 17.139], [10.264, 10.494, 16.656], [0.112, 5.839, 17.335], [4.676, 5.123, 15.083], [4.159, 4.697, 17.819], [1.191, 1.449, 15.645], [4.376, 6.522, 13.577], [7.196, 9.071, 15.018], [1.21, 0.542, 13.836]]}, "structure_after_r2SCAN": {"cell_angstrom": [10.5, 10.5, 31.0], "elements": "O O Si O O O O Si O O O Si O O O Si O Si Si O O O O O O O Si O Si Si O O O Si O O Si O Si O Si O O O O Si O O Si O Si O O O O Si O O Si O O Si Si O O Si Si O Si Si O O O Hf O Hf O Hf Hf Hf Hf Hf O O O O O Hf O O O O O O O Hf O Hf O Hf O Hf O O Hf O Hf O Hf O O O Hf O O O O Hf O O O O O Hf O Hf Hf O O O Hf O Hf O O O O Hf O Hf O O O O O O O O Ta Ta O O O O O O O O O O O Zr O O Ta O O O O O Zr Zr Ta O Zr Ta Zr O O O Ta O Zr", "tags": "011101100111100111110100110110010101000001100110000011000111101100001101111222121222221211121211222122211122121111222122121211211211111122222121111111111111111111111111111111111111111", "positions_angstrom": [[8.967, 6.445, 8.286], [4.503, 7.099, 21.212], [0.723, 3.001, 11.338], [4.715, 6.894, 9.754], [9.405, 0.626, 8.172], [5.738, 3.114, 13.264], [9.04, 4.899, 10.341], [9.169, 3.607, 6.417], [5.308, 5.463, 5.458], [9.622, 1.526, 16.701], [8.989, 6.373, 17.477], [6.74, 7.998, 11.471], [1.169, 7.742, 10.868], [7.286, 8.563, 8.049], [1.901, 3.538, 7.699], [0.297, 9.092, 10.66], [8.906, 0.551, 10.782], [2.096, 4.363, 9.082], [9.994, 0.936, 9.646], [3.146, 9.224, 9.77], [4.008, 9.13, 7.538], [3.697, 4.648, 9.155], [6.119, 5.39, 7.891], [0.86, 5.498, 8.959], [4.191, 5.015, 12.426], [7.652, 9.022, 12.309], [3.455, 10.267, 8.534], [8.34, 2.892, 11.87], [4.02, 0.173, 13.133], [6.698, 5.622, 6.339], [3.082, 10.198, 5.376], [0.774, 10.468, 9.9], [2.336, 0.606, 7.71], [7.093, 9.867, 13.566], [7.866, 4.524, 5.992], [0.793, 1.86, 12.438], [9.377, 0.523, 6.545], [7.292, 7.122, 5.983], [1.704, 3.716, 6.096], [3.676, 7.601, 5.243], [1.979, 0.696, 6.115], [0.305, 9.549, 12.258], [5.593, 8.925, 10.797], [3.804, 6.419, 7.423], [4.608, 0.813, 9.057], [5.165, 3.849, 11.9], [6.504, 1.22, 10.923], [8.884, 2.026, 6.092], [8.414, 7.812, 8.96], [9.402, 3.874, 8.002], [4.685, 5.792, 8.614], [0.396, 0.261, 5.967], [10.37, 2.465, 10.035], [2.679, 6.787, 14.073], [2.661, 4.949, 5.533], [9.754, 5.168, 8.907], [0.123, 4.007, 5.734], [8.231, 5.27, 12.834], [7.888, 1.349, 11.728], [6.423, 4.499, 11.067], [7.59, 7.288, 10.309], [7.172, 8.71, 6.416], [7.984, 4.41, 11.446], [4.486, 2.788, 10.914], [8.358, 9.813, 6.046], [4.127, 9.036, 5.922], [3.829, 6.07, 5.84], [2.122, 2.226, 5.539], [4.167, 8.208, 10.517], [4.944, 1.279, 10.574], [5.762, 9.239, 5.75], [9.593, 8.677, 9.613], [6.352, 4.578, 20.009], [6.872, 1.112, 18.494], [9.303, 6.67, 20.233], [4.722, 9.571, 24.108], [1.22, 5.69, 25.588], [2.969, 1.734, 25.212], [5.052, 8.429, 19.761], [8.217, 4.327, 24.118], [6.308, 5.904, 21.447], [2.97, 6.987, 25.216], [9.96, 5.737, 23.637], [8.222, 8.135, 25.643], [9.958, 0.486, 23.625], [1.22, 8.132, 25.639], [4.789, 10.077, 21.951], [1.22, 4.324, 24.114], [0.893, 7.349, 18.49], [2.996, 4.685, 19.827], [8.156, 9.72, 22.026], [6.473, 8.456, 23.828], [3.413, 2.23, 20.793], [2.969, 5.736, 23.633], [7.824, 3.01, 18.411], [1.242, 8.541, 20.014], [8.217, 2.882, 25.641], [8.219, 9.573, 24.108], [9.966, 3.21, 23.825], [10.109, 5.538, 21.506], [9.969, 8.457, 23.824], [1.219, 9.572, 24.11], [8.214, 0.44, 25.583], [1.373, 4.42, 21.951], [8.57, 7.834, 18.766], [8.27, 1.906, 22.054], [9.965, 1.736, 25.211], [6.468, 3.21, 23.827], [2.906, 0.432, 21.467], [6.471, 5.739, 23.635], [1.353, 6.935, 21.238], [8.13, 4.81, 21.962], [8.0, 3.203, 20.529], [0.969, 1.44, 20.766], [4.721, 0.437, 25.581], [2.971, 3.207, 23.822], [1.22, 2.88, 25.634], [9.764, 0.375, 21.359], [6.467, 0.487, 23.623], [4.72, 8.131, 25.639], [4.71, 4.633, 22.015], [2.97, 8.457, 23.824], [4.516, 2.116, 15.811], [6.471, 6.986, 25.221], [8.479, 1.039, 19.84], [4.641, 3.347, 19.499], [6.468, 1.733, 25.211], [10.028, 4.691, 15.414], [3.112, 9.45, 20.039], [1.212, 0.439, 25.581], [6.673, 0.496, 21.56], [9.923, 9.293, 20.025], [3.005, 5.723, 21.539], [0.329, 4.296, 12.322], [2.803, 9.622, 13.52], [4.343, 9.846, 16.832], [8.216, 5.69, 25.599], [9.968, 6.987, 25.22], [4.716, 2.879, 25.641], [4.72, 4.323, 24.115], [2.967, 0.484, 23.628], [4.214, 7.264, 18.33], [4.72, 5.689, 25.59], [6.799, 7.466, 20.232], [9.364, 9.202, 17.443], [5.449, 10.154, 13.711], [6.226, 10.091, 19.698], [4.99, 7.433, 15.472], [4.209, 6.094, 16.877], [6.008, 9.116, 16.332], [1.558, 10.266, 17.895], [10.5, 6.94, 13.588], [9.957, 3.845, 20.386], [3.582, 7.698, 11.957], [6.679, 8.212, 17.787], [7.791, 0.809, 13.268], [3.288, 1.481, 13.66], [4.974, 1.762, 18.292], [1.961, 3.604, 10.504], [2.531, 2.524, 18.356], [6.156, 2.151, 20.468], [1.612, 8.025, 12.809], [10.915, 9.681, 15.008], [7.347, 3.425, 15.729], [9.925, 5.247, 13.628], [10.746, 4.098, 18.001], [6.041, 7.068, 12.621], [1.21, 9.749, 21.952], [4.102, 0.321, 11.546], [2.431, 5.817, 16.613], [1.456, 3.184, 19.893], [3.205, 1.087, 17.148], [5.594, 3.392, 15.133], [6.855, 0.277, 16.736], [9.066, 3.355, 16.921], [10.607, 10.37, 16.725], [0.436, 5.911, 17.252], [4.769, 5.096, 14.978], [4.89, 4.512, 17.58], [1.653, 1.299, 15.784], [4.428, 6.537, 13.567], [7.337, 9.032, 14.899], [1.404, 0.678, 13.91]]}, "run_times": ["melt and quench of 2 cells with the learned potential PET-MAD, 64 runs (183 atoms): 2,191 to 5,471 s each on 4 vCPUs (AMD EPYC, Intel Xeon).", "r²SCAN relaxation, 128 runs (183 atoms): 156 to 1,100 s each on 16 vCPUs (AMD EPYC, Intel Xeon).", "HSE06 single point, 4 runs (183 atoms): 549 to 808 s each on 16 vCPUs (AMD EPYC)."]}